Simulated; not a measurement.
{"formula": "CaYPd", "space_group": "I4mm", "property": "relaxed structure and formation energy", "method": {"name": "r²SCAN", "program": "dft", "known_error": "On alloys and other crystals with few anions or none in our tests, it missed measured formation enthalpies by 0.05 eV per atom and volumes by 1.5% on average. Its competing phases and elements may have used any of our builds. Put on one zero, their energies agreed within 0.13 meV per atom in nine of ten, but about one magnetic run in fifty ended in another state."}, "notes": ["A learned potential took the relaxation's first steps, and DFT finished it. No distortion of lower symmetry was looked for, except any that an order of spins or orbitals brings, so the crystal may be unstable against one.", "The hull is built from a list of measured and predicted phases of these elements, in the same method. Most of those were relaxed by a learned potential and then loosely by DFT, which in a few left the potential's cell as it was.", "In our tests the cohesive energies of 22 transition metals missed by 0.4 eV per atom on average, and a compound carries its elements' errors in proportion.", "The states at the Fermi level are averaged over about 0.1 eV.", "The formation energy is relative to fcc Ca, hcp Y (ferromagnetic in r²SCAN, unlike the real metal; the moments lower that metal by about 40 meV per Y atom) and fcc Pd (ferromagnetic in r²SCAN, unlike the real metal; the moments lower that metal by about 10 meV per Pd atom)."], "structure": {"cell": {"a": 3.544, "c": 13.059}, "sites": [["Ca", "2a", 0, 0, 0], ["Y", "2a", 0, 0, 0.2604], ["Pd", "2a", 0, 0, 0.6461]], "relaxed_in": "r²SCAN", "before_relaxation": {"source": "a calculated one from the Alexandria database", "space_group": "I4mm", "cell": {"a": 3.573, "c": 12.882}, "sites": [["Ca", "2a", 0, 0, 0], ["Y", "2a", 0, 0, 0.264], ["Pd", "2a", 0, 0, 0.6478]]}}, "values": {"formation_energy_eV_per_atom": -0.513, "energy_above_hull_meV_per_atom": 100, "cohesive_energy_eV_per_atom": 3.95, "band_gap_eV": 0.0, "states_at_fermi_level_per_eV_per_atom": 0.73, "unenhanced_sommerfeld_coefficient_mJ_per_K2_per_mol_of_atoms": 1.73, "density_g_per_cm3": 4.77, "volume_Å3_per_atom": 27.34, "magnetic_order": "none", "dimensions_of_bonding": 3, "is_polar": true, "nearest_neighbours_Å": {"Y–Pd": 2.92, "Ca–Pd": 3.15}, "neighbours": {"Ca": "4 Pd at 3.15 Å, 5 Y (1 at 3.40 and 4 at 4.01 Å) and 4 Ca at 3.54 Å", "Y": "4 Pd at 2.92 Å, 5 Ca (1 at 3.40 and 4 at 4.01 Å) and 4 Y at 3.54 Å", "Pd": "4 Y at 2.92 Å and 4 Ca at 3.15 Å"}, "shortest_distances_of_other_pairs_Å": {"Pd–Pd": 3.54}, "lowest_mixture_of_other_formulas": [{"formula": "YPd", "space_group": "Cmcm", "share_of_atoms": 0.667, "formation_energy_eV_per_atom": -0.921, "structure_is_from": "the Materials Project"}, {"formula": "Ca", "share_of_atoms": 0.333}], "energy_above_that_mixture_meV_per_atom": 100}, "notes_on_the_results": {"notes": ["Another structure of this formula, one built by analogy with a form of YMgPd, in space group P-62m, lies 53 meV per atom above the crystal.", "No lower state came from starting with parallel or opposed spins. The first, coarse run had moments, which died in the relaxation."]}, "run_times": {"relaxation_and_ground_state": ["The learned potential PET-MAD, first guess at the structure, which DFT may not use (3 atoms): 8 s on 4 vCPUs (AMD EPYC).", "r²SCAN single point, 10 runs: from 8 s (3 atoms, 400 k-points, light settings) to 1.7 min (6 atoms, 288 k-points, spin-polarised, light settings) on 4 vCPUs (Intel Xeon), summing to 4.1 min.", "r²SCAN relaxation (3 atoms, 512 k-points, spin-polarised, 5 steps): 52 s on 4 vCPUs (Intel Xeon).", "r²SCAN relaxation (3 atoms, 2,700 k-points, 4 steps): 11 s on 16 vCPUs (Intel Xeon).", "r²SCAN single point with band energies (3 atoms, 512 k-points, bands at 255 k-points): 25 s on 4 vCPUs (Intel Xeon).", "Together these used 25 vCPU-minutes."]}}